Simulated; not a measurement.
{"compound": "La(C13H28N3)(C5H5)2", "formula": "C23H38LaN3", "g_per_mol": 495.5, "ligands_with_charges_guessed_from_their_bond_lengths": {"C13H28N3": "CC(C)N=C([N-]C(C)C)N(C(C)C)C(C)C, bound by 2 N in the start", "C5H5": "c1cc[cH-]c1, bound by 5 C in the start"}, "crystal": "This packing is hypothetical. The start is the measured structure of Y(C13H28N3)(C5H5)2 (at 293 K, 2004, doi:10.1021/om049866u; COD 4063067), with its Y replaced by La. A real crystal of the compound, if there is one, may pack or join in another way, which would probably make it less volatile. As it's used here, it's in P2_1/c and is made of molecules, with 4 C23H38LaN3 in a primitive cell.", "method": "Plane-wave PAW DFT in VASP 6.6.1, at 520 eV, without spin–orbit coupling. rev-vdW-DF2 relaxed the crystal, with its cell and in its starting symmetry unless a mode at Γ proved clearly unstable, and the free molecule. r²SCAN-D4, r²SCAN+rVV10 and, in all but the dearest crystals, PBE0-D4 are single points on those structures. The compound is taken to stay this crystal and to evaporate whole: melting, other crystal forms, the loss of a ligand and decomposition weren't calculated, so a value doesn't show that it can be sublimed. Each molecule is in a cube that keeps it over 9 Å from its images, with a dipole correction. The crystal's k-mesh is 2×2×1 for its energies, in a primitive cell of 8.8×9.2×30.2 Å, and repeats over at least 10.5 Å for its relaxation. PBE0's exact exchange is cut off at 7 Å in both phases. No larger or smaller molecule was tried in the vapour. Its vibrations weren't calculated, so it has no vapour pressure, and the crystal's stability is untested.", "known_errors": ["In a check against measurements, rev-vdW-DF2 met our marks for enthalpies and temperatures, but missed our mark for changes between like compounds. They're mostly halides, carbonyls, cyclopentadienyls and β-diketonates, with no amide or alkoxide. Some vibrations, single points and gases' shapes were redone after its first scores.", "On 69 measured crystals the enthalpy's mean error was 13% in rev-vdW-DF2, 13% in r²SCAN-D4, 19% in r²SCAN+rVV10 and 11% in PBE0-D4, with biases of +8%, +3%, +17% and +3%. Part of that is the measurements', as two of one compound differ by 13% on average, in the 39 that have several. In rev-vdW-DF2 the change between 92 like pairs was off by 14 kJ/mol (81% of its mean size), with the right sign in 40 of the 53 changes of 10 kJ/mol or more.", "On 29, the kelvins at which a measured pressure is reached were off by 8%, 12%, 8% and 12%, in that order of methods, and the pressures by a mean 1.0, 1.6, 1.0 and 1.7 powers of ten. For the 16 metal-organics, hypothetical packings included, log10 of the calculated pressure over the measured one averaged +1.2, +1.9, +0.1 and +2.4, and 9 M(acac)3's entropies of sublimation were 12 to 20% too high, which r²SCAN+rVV10's high enthalpies offset.", "Hypothetical packings were off by 24% in 25 enthalpies and 15% in 6 temperatures, in rev-vdW-DF2. The worst temperature, ZrBr4's, was off by -44%.", "A second DFT program, our DFT code, repeated 44 early crystals' static energies on the same structures. It differed by a mean 1.5% in r²SCAN+rVV10, but was always lower in rev-vdW-DF2: by 4 to 7% for compounds with carbon, and by up to 18% for halides.", "In small crystals, 680 eV (six tested) or finer grids (five) moved the static energies by 0.6% at most. Another 3 Å on the least vacuum and the mesh's least repeat (eleven) moved them by up to 0.3%, or 2% in SbI3. A larger cell for the vibrations moved six crystals' entropies by up to 1.6%, and their lowest optical modes by up to 7%, but in 39 whose first cell had forces of over 0.04 eV/Å it moved the entropy by up to 6%, and in 17 of those a low mode by 10 to 58%. ", "For a random 30 early molecules of over 35 atoms, a longer search of the gas's shapes, from another seed, gained at most 0.6 kJ/mol (0.3% of the static energy). "], "spin": {"net_unpaired_electrons": "0", "about": "No other spin of the crystal's own molecule was calculated."}, "sublimation": [{"change": "La(C13H28N3)(C5H5)2, crystal → La(C13H28N3)(C5H5)2, gas", "static_energy_kJ_per_mol": {"rev-vdW-DF2": 143.8, "r²SCAN-D4": 125.1, "r²SCAN+rVV10": 147.9, "PBE0-D4": 121.1, "range": "26.8 kJ/mol, 20% of their mean size"}, "enthalpy_at_298_K_kJ_per_mol_guessed_as_2RT_less": {"rev-vdW-DF2": 138.9, "r²SCAN-D4": 120.1, "r²SCAN+rVV10": 143.0, "PBE0-D4": 116.1, "range": "26.9 kJ/mol, 21% of their mean size"}}], "parts_of_the_first_static_energy_kJ_per_mol": {"parting_the_rigid_molecules_in_rev-vdW-DF2": 150.9, "their_relaxing_in_the_gas_in_rev-vdW-DF2": -7.1, "the_D4_term_of_r²SCAN-D4": 86.4, "the_D4_term_of_PBE0-D4": 137.8}, "in_rev-vdW-DF2": {"mean_bonds_Å": {"relaxed_crystal": {"La–N": 2.473, "La–C": 2.836}, "gas": {"La–N": 2.481, "La–C": 2.835}}, "crystal": {"density_g_per_cm3": 1.415, "short_contacts_between_molecules_Å": {"C···H": 2.61, "H···H": 2.28, "C···C": 3.58, "La···C": 4.36}, "space_group": "P2_1/c", "hall_symbol": "-P 2ybc", "cell_Å_and_degrees": [8.774, 30.249, 10.655, 90.0, 124.682, 90.0], "fractional_sites": "La 0.8350 0.8502 0.4946; N 0.1778 0.9186 0.9285; N 0.1177 0.8588 0.7565; N 0.8883 0.9093 0.6754; C 0.2970 0.9595 0.7989; C 0.2063 0.0027 0.9481; C 0.0414 0.8704 0.0287; C 0.3100 0.9196 0.2044; C 0.2669 0.7909 0.9022; C 0.4131 0.8357 0.8003; C 0.7515 0.9815 0.5644; C 0.6268 0.9338 0.6811; C 0.2808 0.9582 0.9343; C 0.1340 0.9147 0.0425; C 0.2959 0.8379 0.8652; C 0.8004 0.9478 0.6897; C 0.0603 0.8959 0.7862; C 0.7559 0.7799 0.6252; C 0.7575 0.7603 0.5046; C 0.5980 0.8077 0.5593; C 0.5996 0.7758 0.3641; C 0.5016 0.8052 0.3979; C 0.0216 0.8369 0.3517; C 0.8314 0.8396 0.2291; C 0.0806 0.8797 0.4178; C 0.7727 0.8839 0.2202; C 0.9268 0.9087 0.3370; H 0.3706 0.9305 0.7967; H 0.3742 0.9893 0.8068; H 0.1594 0.9608 0.6896; H 0.0772 0.0126 0.8404; H 0.3089 0.0289 0.9778; H 0.1812 0.0022 0.0382; H 0.9171 0.8647 0.9127; H 0.1384 0.8429 0.0577; H 0.9994 0.8699 0.1082; H 0.4130 0.8945 0.2238; H 0.3738 0.9525 0.2248; H 0.2756 0.9144 0.2880; H 0.1867 0.7910 0.9526; H 0.4010 0.7745 0.9820; H 0.1910 0.7707 0.7972; H 0.3408 0.8161 0.6940; H 0.5474 0.8197 0.8816; H 0.4393 0.8689 0.7741; H 0.8759 0.9918 0.5704; H 0.6862 0.0112 0.5739; H 0.6540 0.9667 0.4507; H 0.5280 0.9168 0.5721; H 0.5559 0.9627 0.6891; H 0.6635 0.9110 0.7749; H 0.4237 0.9548 0.0389; H 0.0364 0.9411 0.0269; H 0.3706 0.8576 0.9717; H 0.8955 0.9639 0.8013; H 0.8585 0.7748 0.7469; H 0.8604 0.7369 0.5177; H 0.5573 0.8273 0.6216; H 0.5601 0.7661 0.2507; H 0.3718 0.8219 0.3150; H 0.1084 0.8074 0.3871; H 0.7464 0.8124 0.1548; H 0.2190 0.8886 0.5148; H 0.6340 0.8967 0.1364; H 0.9267 0.9438 0.3601"}, "gas": {"La(C13H28N3)(C5H5)2": {"search": "The learned potential OrbMol-v2 relaxed 56 shaken starts, with any groups turned, and no other isomer tried. DFT relaxed the shape that it has in the crystal's start, and the potential's lowest. The second ended lower, by 2.5 kJ/mol. One ring was then turned halfway to its next atom and it was relaxed again, which gained under 0.3 kJ/mol, if anything.", "ligand_atoms_at_bonding_distance": "La has 10 C and 2 N", "dipole_D": 3.27, "structure_Å": "La -1.040 0.210 -0.864; N 2.265 -0.451 1.890; N 0.011 -0.819 1.134; N 1.266 0.651 -0.061; C 3.205 -2.677 2.574; C 3.009 -2.107 0.150; C 1.589 1.583 3.106; C 3.567 0.293 3.882; C -1.482 -1.023 3.064; C -0.638 -3.068 1.865; C 2.656 1.049 -2.027; C 2.506 2.780 -0.227; C 3.227 -1.528 1.552; C 2.763 0.714 2.648; C -0.304 -1.636 2.298; C 2.502 1.272 -0.516; C 1.189 -0.201 0.975; C -2.390 2.657 -1.303; C -1.645 2.880 -0.115; C -3.422 1.730 -1.006; C -2.211 2.087 0.914; C -3.309 1.374 0.362; C -2.291 -1.739 -2.496; C -1.912 -0.713 -3.400; C -1.108 -2.377 -2.035; C -0.496 -0.711 -3.490; C 0.001 -1.741 -2.648; H 3.297 -2.315 3.605; H 4.036 -3.374 2.378; H 2.264 -3.242 2.493; H 1.991 -2.514 0.044; H 3.720 -2.930 -0.016; H 3.163 -1.359 -0.638; H 0.954 1.908 2.269; H 0.962 1.021 3.817; H 1.969 2.481 3.615; H 2.939 -0.284 4.579; H 4.455 -0.304 3.630; H 3.916 1.198 4.402; H -1.243 -0.005 3.405; H -1.738 -1.635 3.944; H -2.376 -0.963 2.419; H -1.525 -3.074 1.209; H -0.856 -3.702 2.739; H 0.195 -3.521 1.307; H 2.662 -0.020 -2.282; H 3.586 1.505 -2.401; H 1.812 1.518 -2.565; H 1.666 3.263 -0.754; H 3.442 3.243 -0.578; H 2.398 2.992 0.846; H 4.239 -1.072 1.563; H 3.442 1.335 2.021; H 0.574 -1.660 2.968; H 3.374 0.813 -0.010; H -2.218 3.135 -2.268; H -0.794 3.552 -0.007; H -4.175 1.365 -1.703; H -1.868 2.037 1.946; H -3.967 0.694 0.903; H -3.312 -2.007 -2.225; H -2.589 -0.051 -3.938; H -1.060 -3.216 -1.343; H 0.105 -0.053 -4.118; H 1.047 -2.005 -2.505"}}}, "run_times": ["r²SCAN single point on a molecule, to choose its spin, in VASP (65 atoms): 122 s on 16 vCPUs (Intel Xeon).", "rev-vdW-DF2 relaxation of a crystal and its cell in VASP, 2 runs (260 atoms): 7,823 to 11,044 s each on 32 vCPUs (AMD EPYC).", "single points on a crystal, up to r²SCAN+rVV10, in VASP (260 atoms): 2,933 s on 32 vCPUs (AMD EPYC).", "single points on a crystal, up to PBE0, in VASP (260 atoms): 7,020 s on 32 vCPUs (AMD EPYC).", "rev-vdW-DF2 single point on a molecule in its crystal's shape, in VASP (65 atoms): 197 s on 16 vCPUs (AMD EPYC).", "a search of a molecule's shapes, with the learned potential OrbMol-v2 (65 atoms): 801 s on 8 vCPUs (AMD EPYC).", "rev-vdW-DF2 relaxation of a molecule in VASP, 3 runs (65 atoms): 1,751 to 2,769 s each on 16 vCPUs (AMD EPYC, Intel Xeon).", "single points on a molecule, up to r²SCAN+rVV10, in VASP (65 atoms): 531 s on 16 vCPUs (Intel Xeon).", "single points on a molecule, up to PBE0, in VASP (65 atoms): 299 s on 16 vCPUs (AMD EPYC)."]}